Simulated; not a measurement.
{"formula": "PuTcB2", "space_group": "Pnma", "property": "electric field gradients and quadrupole couplings", "method": {"name": "r²SCAN", "program": "dft", "known_error": "In our tests on 74 crystals, none a known magnet or with a U, 83 quadrupole couplings lay typically 10% from the measured ones, but small ones can be far off, and in four salts with nearly degenerate d orbitals Fe's Mössbauer splittings were mostly 1.6 to 3 times too large."}, "notes": ["The gradients are for atoms at rest. Vzz is the tensor's principal value of largest size. A coupling is the size of eQVzz/h, for the isotope's tabulated quadrupole moment Q (Stone, IAEA, INDC(NDS)-0833, 2021).", "Spin–orbit coupling is left out, which can move the gradients at and beside Pu. In our tests it moved some heavy elements' by next to nothing, and Bi's in Bi₂Se₃ by over half.", "The gradients are those of the magnetic state, whose order, uneven filling of the orbitals or slight distortion can give a site a gradient or an asymmetry that the structure's symmetry forbids. Where it makes a site's atoms differ, the largest is given. An NQR line leaves out the hyperfine field of that order, which would split it.", "The remaining notes are on the crystal's structure and ground state.", "A partly filled 5f shell has several states in r²SCAN, and a calculation can end in one that is up to 0.1 eV per atom above the lowest, with another gap and another ranking of the magnetic orders. In our tests, r²SCAN's volumes for metals with moments on plutonium ran from 6% too small to 10% too large.", "The ground state's moments on plutonium are the spins alone, without the orbital moments that spin–orbit coupling brings. The real moments on plutonium, and their order, may be quite different, and in many such metals they vanish.", "DFT can miss strong correlation in the 5f bands of plutonium, so the real states at the Fermi level may be quite different.", "r²SCAN can give a metal moments that are too large, or that the real one lacks, and can choose the wrong order."], "caution": "Some of these results are doubtful; see the notes after them.", "values": {"sites": {"Pu": {"Vzz_1e21_V_per_m2": null}, "Tc": {"Vzz_1e21_V_per_m2": 13.2, "asymmetry": 0.03, "isotope": "99Tc", "quadrupole_coupling_size_MHz": 41.1, "highest_NQR_line_MHz": 6.86}, "B": {"Vzz_1e21_V_per_m2": -0.27, "asymmetry": 0.73, "Vzz_axis": "at 55° to its shortest bond (to B)", "isotope": "11B", "quadrupole_coupling_size_MHz": 0.27, "highest_NQR_line_MHz": 0.146}}}, "structure": {"cell": {"a": 5.835, "b": 5.379, "c": 6.447}, "sites": [["Pu", "4c", 0.0033, 0.25, 0.1572], ["Tc", "4c", 0.1916, 0.25, 0.6835], ["B", "8d", 0.1268, 0.5836, 0.4629]], "relaxed_in": "r²SCAN", "starting_structure": "a calculated one from the Materials Project"}, "ground_state": {"method": "r²SCAN", "program": "dft", "energy_above_hull_meV_per_atom": 0, "magnetic_order": "antiferromagnetic"}, "notes_on_the_results": {"notes": ["In 10²¹ V/m², Vzz comes out as +40.9 (asymmetry 0.15) at Pu. That isn't given as a value, since the f shell may be partly filled, and this calculation can't be relied on for which of its orbitals are filled.", "By Löwdin's projections, B's p orbital along the axis of Vzz holds 0.85 electrons, and the two across it 0.82 each on average. These counts move charge from anions to cations, so they compare only between sites with like neighbours, and to about 0.03 electron. In our tests an imbalance of under 0.2 electron followed the gradient poorly.", "At Tc, a coarser mesh of k-points may change the gradient by up to a quarter, or by 0.04 × 10²¹ V/m² where it is small.", "The remaining notes are on the crystal's structure and ground state.", "Against the structure on which the magnetic orders were first compared, the lowest one's relaxation shifts atoms by up to 0.06 Å."]}, "run_times": {"this_property": ["r²SCAN single point with electric field gradients, 2 runs (32 atoms, spin-polarised): 4.9 min (128 k-points) and 9.7 min (250 k-points) on 16 vCPUs (AMD EPYC).", "r²SCAN single point (32 atoms, 224 k-points, spin-polarised): 8.5 min on 16 vCPUs (AMD EPYC).", "Together these used 6.1 vCPU-hours."]}}